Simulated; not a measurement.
{"formula": "YCr2Al20", "space_group": "Fd-3m", "property": "surface energy and work function", "of": {"face": "(1 1 0)", "termination": "half a plane of CrAl, with 2 Al at 0.18 Å beneath it as cut"}, "method": {"name": "r²SCAN on a slab", "program": "dft", "known_error": "In our r²SCAN tests on four faces of Fe and Ni, work functions were 0.25 to 1.0 eV too low, and Fe's mean surface energy matched measurement; other magnets' are untested."}, "notes": ["The slab was started in the crystal's magnetic order, and no other was tried at the face.", "The surface stress is rough: in our test on one face of a metal, it went from 0.8 to 1.9 N/m with the mesh and the thickness.", "The moments are sizes, for each element's outermost atoms, however deep those lie. Each is within a sphere whose radius is about 0.4 of its atom's shortest bond, so a change in that bond at the face changes the value by that alone.", "The cut leaves half of one plane on each side, and a face that ends in a whole plane can have very different values.", "The slab is bare and stoichiometric. A learned potential (PET-OMat) chose its cut and starting positions, from which r²SCAN relaxed it. A reconstruction may have been missed, and no other thickness was tried.", "The remaining notes are on the crystal's structure and ground state.", "r²SCAN puts the magnetic metals Cr, Fe and Co too low in energy beside many of their compounds, so one that has been made can seem unstable, most of all where that element is among its competing phases.", "r²SCAN can give a metal moments that are too large, or that the real one lacks, and can choose the wrong order."], "structure": {"origin_choice": 2, "cell": {"a": 14.351}, "sites": [["Y", "8a", 0.125, 0.125, 0.125], ["Cr", "16d", 0.5, 0.5, 0.5], ["Al", "16c", 0, 0, 0], ["Al", "48f", 0.4885, 0.125, 0.125], ["Al", "96g", 0.0584, 0.0584, 0.3264]], "relaxed_in": "r²SCAN", "starting_structure": "a calculated one from the Materials Project", "slab": {"atoms": 138, "thickness_A": 15.2, "surface_cell": {"a": 10.15, "b": 14.35, "gamma": 90.0}}}, "values": {"surface_energy_J_per_m2": 1.15, "work_function_eV": 4.27, "tensile_surface_stress_averaged_over_directions_N_per_m": 2.4, "outer_atoms_move_out_from_slab_middle_A": {"Cr": 0.03, "Al": -0.32}, "moment_within_spheres_of_topmost_atoms_μB": {"Cr": 3.45}, "their_moment_within_spheres_in_the_crystal_μB": {"Cr": 1.74}}, "ground_state": {"method": "r²SCAN", "program": "dft", "energy_above_hull_meV_per_atom": 10, "magnetic_order": "ferromagnetic"}, "notes_on_the_results": {"notes": ["The cut breaks 38.5 Al–Al (2.69 to 3.08 Å), 8.2 Cr–Al (2.54 to 2.76 Å) and 6.9 Y–Al (3.11 to 3.19 Å) bonds per nm², for the two new faces together.", "Another cut of this face gives 1.14 J/m², as the mean of its two sides."]}, "run_times": {"this_property": ["The learned potential PET-OMat, first guess at the structure, which DFT may not use (46 atoms): 7 s on 4 vCPUs (AMD EPYC).", "The learned potential PET-OMat, screening and relaxations of candidate slabs, 5 runs: from 9 s (at most 96 atoms) to 2.7 min (at most 200 atoms, 5 faces) on 16 vCPUs, summing to 7.0 min.", "r²SCAN relaxation in a fixed cell, 6 runs (spin-polarised, cell with vacuum, 5 steps): from 2.0 min (92 atoms, 16 k-points) to 8.4 min (138 atoms, 12 k-points) on 16 vCPUs (AMD EPYC), summing to 25 min.", "r²SCAN single point, 8 runs (spin-polarised): from 1.9 min (46 atoms, 288 k-points) to 6.2 min (138 atoms, 24 k-points, cell with vacuum) on 16 vCPUs (AMD EPYC), summing to 26 min.", "r²SCAN single point (138 atoms, 24 k-points, spin-polarised, cell with vacuum): 5.1 min on 32 vCPUs (AMD EPYC).", "Together these used 18 vCPU-hours.", "These runs were for 6 cuts of its faces together."]}}